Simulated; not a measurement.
{"formula": "Hf2PdAu6", "space_group": "C2/m", "property": "electric field gradients and quadrupole couplings", "method": {"name": "r²SCAN", "program": "our DFT code", "known_error": "These runs use's own PAW data, which differ from the ground state's."}, "notes": ["The gradients are for atoms at rest. Vzz is the tensor's principal value of largest size. A coupling is the size of eQVzz/h, for the isotope's tabulated quadrupole moment Q (Stone, IAEA, INDC(NDS)-0833, 2021). A site's number counts its element's sites in the structure's order.", "Spin–orbit coupling is left out, which can move the gradients at and beside Hf and Au. In our tests it moved some heavy elements' by next to nothing, and Bi's in Bi₂Se₃ by over half."], "caution": "Some of these results are doubtful; see the notes after them.", "values": {"sites": {"Hf": {"Vzz_1e21_V_per_m2": -4.76, "asymmetry": 0.62, "isotope": "177Hf", "quadrupole_coupling_size_MHz": 388, "highest_NQR_line_MHz": 79.8}, "Pd": {"Vzz_1e21_V_per_m2": -9.07, "asymmetry": 0.3, "isotope": "105Pd", "quadrupole_coupling_size_MHz": 145, "highest_NQR_line_MHz": 42.7}, "Au1": {"Vzz_1e21_V_per_m2": -8.32, "asymmetry": 0.92, "Vzz_axis": "towards a neighbouring Au", "isotope": "197Au", "quadrupole_coupling_size_MHz": 110, "highest_NQR_line_MHz": 62.3}, "Au2": {"Vzz_1e21_V_per_m2": -7.66, "asymmetry": 0.89, "Vzz_axis": "along its bonds to Hf and Pd", "isotope": "197Au", "quadrupole_coupling_size_MHz": 101, "highest_NQR_line_MHz": 57.0}, "Au3": {"Vzz_1e21_V_per_m2": 4.63, "asymmetry": 0.63, "Vzz_axis": "along its bonds to Au and Hf", "isotope": "197Au", "quadrupole_coupling_size_MHz": 61.2, "highest_NQR_line_MHz": 32.6}}}, "structure": {"cell": {"a": 13.065, "b": 3.865, "c": 6.901, "beta": 113.13}, "sites": [["Hf", "4i", 0.4393, 0, 0.6783], ["Pd", "2a", 0, 0, 0], ["Au", "4i", 0.1047, 0, 0.6677], ["Au", "4i", 0.2221, 0, 0.3317], ["Au", "4i", 0.3408, 0, 0.0022]], "relaxed_in": "r²SCAN", "starting_structure": "a calculated one from the Alexandria database"}, "ground_state": {"method": "r²SCAN", "program": "our DFT code", "energy_above_hull_meV_per_atom": 87, "magnetic_order": "none"}, "notes_on_the_results": {"notes": ["By Löwdin's projections in our DFT code, Au1's d orbitals hold 9.60 electrons, and dxy + dx²−y² − (dxz + dyz)/2 − dz² is −0.01, with z along the axis of Vzz; Au2's d orbitals hold 9.60 electrons, and dxy + dx²−y² − (dxz + dyz)/2 − dz² is +0.04, with z along the axis of Vzz; Au3's d orbitals hold 9.67 electrons, and dxy + dx²−y² − (dxz + dyz)/2 − dz² is +0.04, with z along the axis of Vzz. These counts move charge from anions to cations, so they compare only between sites with like neighbours, and to about 0.03 electron. A positive imbalance makes Vzz more positive, but uneven p orbitals, which aren't counted, often outweigh it.", "The gradient at Pd is what is left of large parts that cancel. In our repeats of gradients over 0.3 × 10²¹ V/m² that passed our other checks, our DFT code's and VASP's sizes differed by over a quarter at 3 of 36 sites of Pd.", "The gradient at Au1, Au2 and Au3 is less sure than the known error says. Those of linear gold(I) were 11 to 38% too small, and those of square-planar gold(III) up to 1.9 mm/s off, most of all where the measured one is near zero.", "At Hf and Pd, a coarser mesh of k-points may change the gradient by up to a quarter, or by 0.04 × 10²¹ V/m² where it is small.", "Where the asymmetry is near 1, Vzz's sign and axis say little."]}, "run_times": {"this_property": ["Our DFT code, r²SCAN single point with electric field gradients (9 atoms, 2,916 k-points): 70 s on 16 vCPUs (Intel Xeon).", "Our DFT code, r²SCAN single point with electric field gradients on a coarser k-mesh as a check (9 atoms, 1,323 k-points): 54 s on 16 vCPUs (Intel Xeon).", "Our DFT code, r²SCAN single point (9 atoms, 560 k-points): 34 s on 16 vCPUs (Intel Xeon).", "Together these used 42 vCPU-minutes."]}}